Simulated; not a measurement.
{"formula": "Mg8RuSn2", "space_group": "Immm", "property": "Bader charges", "method": {"name": "r²SCAN, with Bader's analysis of the density", "program": "our DFT code", "known_error": "In our tests on over 100 crystals, our DFT code's and VASP's mean charges of an element differed by 0.01 e in the median, and by about 0.3 e at most, in perchlorates, where our DFT code's match a calculation with all the electrons."}, "notes": ["A Bader charge is not an oxidation state: in a salt it's usually smaller, and in an alloy it also counts how the atoms share the space.", "Our own script averages the atoms' charges, and gives any maximum of the density on a bond between two like atoms of a non-metal or metalloid to those atoms.", "Electrons between the atoms, as in an electride, count as an atom's unless the density has a maximum there.", "The values leave out spin–orbit coupling."], "values": {"mean_charges_e": {"Mg": 1.43, "Ru": -5.78, "Sn": -2.85}, "mean_basin_volumes_Å3": {"Mg": 7.9, "Ru": 64.5, "Sn": 53.1}}, "structure": {"cell": {"a": 4.637, "b": 7.127, "c": 14.142}, "sites": [["Mg", "4g", 0, 0.2313, 0], ["Mg", "4i", 0, 0, 0.1689], ["Mg", "8l", 0, 0.2405, 0.3653], ["Ru", "2b", 0, 0.5, 0.5], ["Sn", "4j", 0.5, 0, 0.3189]], "relaxed_in": "r²SCAN", "starting_structure": "a calculated one from the Alexandria database"}, "ground_state": {"method": "r²SCAN", "program": "our DFT code", "energy_above_hull_meV_per_atom": 64, "magnetic_order": "none"}, "notes_on_the_results": {"notes": ["The remaining notes are on the crystal's structure and ground state.", "The crystal's relaxation began in space group C2/m with 11 atoms in the primitive cell, and ended within 0.03 Å of the higher symmetry of space group Immm."]}, "run_times": {"this_property": ["Our DFT code, r²SCAN single point with Bader charges (11 atoms, 384 k-points): 17 s on 16 vCPUs (AMD EPYC)."]}}